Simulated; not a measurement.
{"formula": "Sr6PtAu2", "space_group": "P2_1/c", "property": "Bader charges", "method": {"name": "r²SCAN, with Bader's analysis of the density", "program": "our DFT code", "known_error": "In our tests on over 100 crystals, our DFT code's and VASP's mean charges of an element differed by 0.01 e in the median, and by about 0.3 e at most, in perchlorates, where our DFT code's match a calculation with all the electrons."}, "notes": ["Sites are numbered by element in the order of the structure's list, and are given only where an element's atoms differ by 0.05 e or more.", "A Bader charge is not an oxidation state: in a salt it's usually smaller, and in an alloy it also counts how the atoms share the space.", "Our own script averages the atoms' charges, and gives any maximum of the density on a bond between two like atoms of a non-metal or metalloid to those atoms.", "Electrons between the atoms, as in an electride, count as an atom's unless the density has a maximum there.", "The values leave out spin–orbit coupling."], "structure": {"cell": {"a": 7.493, "b": 8.141, "c": 13.049, "beta": 121.18}, "sites": [["Sr", "4e", 0.0803, 0.0544, 0.2428], ["Sr", "4e", 0.2489, 0.6861, 0.0794], ["Sr", "4e", 0.3858, 0.1776, 0.0647], ["Pt", "2a", 0, 0, 0], ["Au", "4e", 0.3165, 0.1104, 0.7658]], "relaxed_in": "r²SCAN", "starting_structure": "a calculated one from the Alexandria database"}, "values": {"mean_charges_e": {"Sr": 1.08, "Pt": -2.22, "Au": -2.12}, "charges_of_unlike_sites_e": {"Sr1": 1.02, "Sr2": 1.09, "Sr3": 1.13}, "mean_basin_volumes_Å3": {"Sr": 29.7, "Pt": 47.5, "Au": 57.3}}, "ground_state": {"method": "r²SCAN", "program": "our DFT code", "energy_above_hull_meV_per_atom": 17, "magnetic_order": "none"}, "run_times": {"this_property": ["Our DFT code, r²SCAN single point with Bader charges (18 atoms, 126 k-points): 42 s on 16 vCPUs (Intel Xeon)."]}}